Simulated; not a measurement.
{"formula": "Ba3AsN", "space_group": "Pnma", "property": "band gap", "method": {"name": "HSE06, without phonons or spin–orbit coupling, but for the values that name the coupling", "program": "dft", "known_error": "In our tests on 150 semiconductors to which it gave 1 to 4 eV, HSE06 missed the measured gap by 0.3 eV on average, and was up to about 1 eV too narrow in ionic ones."}, "caution": "The crystal's structure or ground state is in some doubt; see the notes after the results.", "values": {"band_gap_eV": 1.07, "gap_type": "direct", "valence_top_at": "Γ", "conduction_bottom_at": "Γ", "least_direct_gap_eV": 1.07, "band_gap_with_spin_orbit_eV": 1.03}, "structure": {"cell": {"a": 7.679, "b": 10.74, "c": 7.496}, "sites": [["Ba", "4c", 0.0234, 0.25, 0.0759], ["Ba", "8d", 0.2056, 0.0406, 0.7045], ["As", "4c", 0.4534, 0.25, 0.9878], ["N", "4a", 0, 0, 0]], "relaxed_in": "r²SCAN+rVV10", "starting_structure": "a calculated one from the Alexandria database"}, "ground_state": {"method": "r²SCAN+rVV10", "program": "dft", "energy_above_hull_meV_per_atom": 26, "band_gap_eV": 0.52, "magnetic_order": "none"}, "notes_on_the_results": {"notes": ["The gap with spin–orbit coupling is HSE06's, less the 0.04 eV that the coupling takes from the gap in r²SCAN on this structure.", "The remaining notes are on the crystal's structure and ground state.", "The crystal lies 26 meV per atom above another structure of this formula, one built by analogy with a form of Ba₃SbN, in space group P6_3/mmc."]}, "run_times": {"this_property": ["HSE06 single point with band energies (20 atoms, 24 k-points, bands at 3 k-points): 40 s on 32 vCPUs (AMD EPYC).", "r²SCAN single point, 2 runs (20 atoms): 16 s (3×3×3 k-mesh) and 32 s (72 k-points) on 4 vCPUs (AMD EPYC).", "r²SCAN single point with band energies (20 atoms, 36 k-points, bands at 72 k-points): 20 s on 16 vCPUs (AMD EPYC).", "r²SCAN single point with band energies (20 atoms, 36 k-points, bands at 4 k-points): 21 s on 4 vCPUs (AMD EPYC).", "r²SCAN+SOC single point with band energies (20 atoms, 24 k-points, with a search for the band edges over many further k-points): 43 s on 16 vCPUs (AMD EPYC).", "Together these used 43 vCPU-minutes.", "Of these, the runs added for a study of the band edges with spin–orbit coupling (methods run: r²SCAN, r²SCAN+SOC) used 21 vCPU-minutes.", "A calculation may also rest on runs that weren't added for it."]}}